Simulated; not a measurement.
{"formula": "K2AgTaS4", "space_group": "Fddd", "property": "Bader charges", "method": {"name": "r²SCAN+rVV10, with Bader's analysis of the density", "program": "our DFT code", "known_error": "In our tests on over 100 crystals, our DFT code's and VASP's mean charges of an element differed by 0.01 e in the median, and by about 0.3 e at most, in perchlorates, where our DFT code's match a calculation with all the electrons."}, "notes": ["A Bader charge is not an oxidation state: in a salt it's usually smaller, and in an alloy it also counts how the atoms share the space.", "Our own script averages the atoms' charges, and gives any maximum of the density on a bond between two like atoms of a non-metal or metalloid to those atoms.", "The values leave out spin–orbit coupling.", "The remaining notes are on the crystal's structure and ground state.", "r²SCAN+rVV10 puts Cu's and Ag's filled d levels too high, so such a compound's gap is typically 0.6 to 1.1 eV too narrow, and can close."], "structure": {"origin_choice": 2, "cell": {"a": 5.907, "b": 13.071, "c": 22.381}, "sites": [["K", "16g", 0.125, 0.125, 0.4434], ["Ag", "8a", 0.125, 0.125, 0.125], ["Ta", "8b", 0.125, 0.125, 0.625], ["S", "32h", 0.0889, 0.2704, 0.9343]], "relaxed_in": "r²SCAN+rVV10", "starting_structure": "a measured one from the Crystallography Open Database"}, "values": {"mean_charges_e": {"K": 0.84, "Ag": 0.31, "Ta": 1.99, "S": -1.0}, "mean_basin_volumes_Å3": {"K": 22.2, "Ag": 22.2, "Ta": 14.1, "S": 33.8}}, "ground_state": {"method": "r²SCAN+rVV10", "program": "our DFT code", "energy_above_hull_meV_per_atom": 0, "magnetic_order": "none"}, "run_times": {"this_property": ["Our DFT code, r²SCAN+rVV10 single point with Bader charges (16 atoms, 120 k-points): 18 s on 16 vCPUs (AMD EPYC)."]}}